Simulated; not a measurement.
{"material": "amorphous SiO₂/largely crystalline HfO₂ with an oxide layer of Pm, at 10.9×10¹⁴ cations/cm²", "family": "thinner and thicker dipole layers between amorphous silica and largely crystalline hafnia", "design": {"dopant": "Pm", "codopant": null, "share": 50, "cations": 12}, "added_cations_1e14_per_cm2": {"Pm": 10.88}, "method": "Learned potentials made this structure. NEP89 quenched the two films, and PET-MAD relaxed them, and then, with every mass set to 25 u, melted the middle of the stack at 5000 K, held it at 3200 K for 4.5 ps, cooled it to 1400 K in 9 ps and then to 100 K, and relaxed it. r²SCAN in our DFT code at 500 eV (PAW, Γ point, dipole correction) then relaxed it for up to 12 steps, towards 0.12 eV/Å. Atoms tagged 0 stayed where the potentials put them, and those tagged 2 moved as one body. The undoped stacks' and crystalline oxides' values were calculated beforehand in our DFT code, with the same PAW files. A threshold shift is the vacuum step of a blank, which is the same stack with a layer of HfO₂, less this stack's. The learned potential is poor for open 4f shells, so it melted La in place of Pm, and only the DFT relaxation tells the two apart. There Pm is trivalent, with its 4f electrons held in the core, so their levels are left out of the gap. The blank's layer has as many cations as this one. What HSE06 adds to the blank is taken from a blank with eight. No cell was tested for whether bonds still join the silica to the hafnia.", "check_against_measurements": "At this dose the method failed its check. With La, Al and Y, mean shifts from the blank were 0.37 V off, where predicting no shift gives 0.29, though the three came out in the measured order. From the stack with no layer, which wasn't the check's zero, they were 0.20 V off. The measured values were interpolated or scaled from other doses, and the other elements and quantities are unchecked at this one. No measured shift was compared for Pm.", "limits": "There is no silicon channel, gate metal or fixed charge, and the layer was put at the interface by hand. The potentials have no explicit long-range electrostatics. PET-MAD's energies favour large dipoles more than r²SCAN's do, so it probably exaggerates differences between layers. The slab's free faces can set its gap. The melt's height is fixed by an assumed volume for each oxide, which the added thickness mostly repeats.", "note": "This is one small glass. Its step scatters from glass to glass by 0.6 to 1.2 V, depending on the layer, so only the mean of many is a prediction. A state's shares are as our DFT code divides it among the atoms, and another division would give other shares.", "caution": "Some of these results are doubtful; see the notes after them.", "zero_of_the_shifts": "The blank only adds HfO₂ to HfO₂, which should shift nothing, yet its vacuum step lies 0.41 ± 0.05 V from that of the stack with no layer, for an unknown cause. So the zero of these shifts is unsure by about that much, and those from the blank were mostly more negative than the measured ones.", "threshold_shift_of_all_cells_V": {"mean": -0.833, "standard_error": 0.078, "cells": 128, "mean_from_the_stack_with_no_layer": -0.423}, "r2SCAN": {"vacuum_step_hafnia_less_silica_eV": -1.606, "slab_gap_eV": 3.65, "highest_filled_state_shares": {"O": 0.94, "Si": 0.01, "Hf": 0.0, "Pm": 0.05}, "lowest_empty_state_shares": {"O": 0.4, "Si": 0.0, "Hf": 0.6, "Pm": 0.0}, "threshold_shift_V": 0.138, "largest_force_left_eV_per_angstrom": 0.336, "dopants": {"Pm": {"effective_coordination_number": 5.88, "oxygen_bond_angstrom": 2.403, "share_of_its_oxygens_on_Si": 0.53, "share_of_its_oxygens_on_Hf": 0.39}}, "Si_O_Si_bridges": 40, "oxygens_on_one_Si": 17, "O_O_bonds": 0}, "structure_from_the_learned_potentials": {"cell_angstrom": [10.5, 10.5, 31.0], "elements": "O O Si O O O O O O O Si O O O Si Si O O Si Si O O Si Si O O Si O Si Si O Si Si Si Si Si O Si Si O Si O Si O O O O O Si O O O O O O Si O O O O O O O Si O O Si O O O O O O Hf Hf Hf O O O Hf O O O O O Hf O O O Hf Hf Hf O O O Hf O O O O O Hf O O O O O O O Hf O O O O Hf O Hf O O Hf Hf O O O Hf O O O O O Hf O Hf Hf Hf Hf O Hf O O O Hf O Hf Pm Pm O O Pm O Pm Pm O O O O Pm O O Pm O O O Pm Pm Pm O O Pm O O Pm O O", "tags": "101000101101001011110110100000111000111111111010111100001000001000010111221122212111221111121222212112122121221211111212211122222221111211122221111111111111111111111111111111", "positions_angstrom": [[8.586, 8.723, 10.247], [10.096, 2.97, 6.264], [1.32, 9.703, 11.272], [10.276, 7.886, 8.387], [8.275, 9.634, 7.744], [0.673, 5.413, 7.506], [8.267, 4.293, 10.692], [6.567, 9.819, 5.599], [1.245, 6.257, 9.923], [1.036, 0.69, 11.878], [7.968, 6.648, 6.613], [7.081, 5.262, 16.828], [10.433, 0.871, 7.808], [6.603, 4.826, 8.605], [7.725, 6.747, 16.841], [10.237, 1.318, 6.254], [4.925, 3.77, 13.356], [8.944, 2.187, 13.259], [8.177, 1.247, 12.18], [2.328, 5.716, 11.013], [8.426, 7.992, 5.757], [3.405, 1.989, 11.256], [5.968, 5.033, 13.199], [3.906, 7.888, 8.163], [4.148, 8.538, 9.619], [9.047, 0.356, 5.63], [1.273, 0.52, 8.64], [5.052, 3.951, 6.783], [8.095, 9.594, 6.131], [8.754, 8.41, 8.696], [5.682, 3.372, 10.649], [4.032, 8.307, 11.226], [4.129, 3.079, 10.291], [2.573, 0.771, 6.1], [4.541, 2.48, 7.234], [5.128, 10.182, 6.264], [3.511, 6.768, 11.367], [3.884, 2.29, 16.757], [9.109, 8.73, 11.79], [0.242, 8.663, 11.858], [6.682, 4.602, 10.303], [5.288, 8.732, 12.078], [1.616, 2.183, 11.301], [3.123, 4.383, 10.422], [6.406, 7.702, 16.621], [2.347, 10.496, 7.535], [6.602, 1.208, 12.472], [4.578, 6.407, 8.014], [9.363, 3.14, 10.189], [0.227, 3.266, 11.079], [6.268, 5.564, 11.588], [8.64, 1.737, 10.635], [7.896, 7.128, 8.182], [5.435, 1.147, 6.946], [3.135, 2.264, 6.438], [9.962, 4.317, 7.226], [8.67, 10.174, 12.406], [4.354, 2.448, 8.841], [2.32, 7.533, 7.924], [6.473, 6.124, 6.256], [8.878, 5.3, 6.503], [1.109, 0.936, 5.419], [2.781, 9.257, 11.791], [0.96, 6.769, 8.4], [9.624, 3.639, 8.673], [4.681, 8.892, 7.149], [5.628, 5.337, 7.406], [1.574, 1.793, 9.607], [3.78, 10.468, 5.34], [4.535, 9.714, 14.827], [5.229, 1.788, 15.967], [1.145, 9.772, 9.674], [5.837, 5.738, 23.649], [7.092, 2.236, 25.231], [8.975, 3.982, 19.96], [5.845, 2.181, 21.492], [8.56, 5.74, 23.836], [5.838, 2.237, 23.649], [5.8, 0.488, 25.606], [2.497, 8.179, 18.86], [5.798, 7.493, 25.605], [1.901, 0.435, 21.814], [2.032, 2.361, 20.114], [6.857, 7.821, 20.866], [0.545, 3.989, 25.597], [9.677, 7.489, 24.124], [3.389, 1.147, 17.869], [9.49, 9.232, 20.104], [7.706, 5.42, 20.726], [3.248, 0.689, 20.215], [8.44, 0.562, 20.114], [7.094, 9.235, 25.231], [9.888, 7.493, 21.997], [3.313, 2.239, 23.845], [5.841, 9.234, 23.647], [9.675, 3.989, 24.123], [0.546, 0.488, 25.598], [4.606, 7.41, 22.032], [8.562, 9.238, 23.837], [5.114, 4.008, 22.033], [7.537, 2.586, 20.478], [4.424, 7.491, 24.135], [0.723, 9.881, 15.178], [8.242, 7.487, 25.654], [2.987, 3.989, 25.657], [2.391, 4.73, 21.183], [5.799, 3.991, 25.606], [9.949, 2.021, 19.877], [8.24, 3.989, 25.649], [1.837, 9.238, 25.23], [10.141, 3.946, 21.832], [0.545, 7.488, 25.598], [3.806, 8.401, 17.342], [1.608, 10.016, 19.517], [5.772, 5.823, 21.354], [4.258, 9.39, 19.889], [0.669, 2.096, 21.567], [0.588, 5.733, 23.641], [2.7, 6.175, 18.692], [1.838, 5.736, 25.229], [7.094, 5.739, 25.23], [1.739, 7.691, 20.892], [4.517, 0.543, 21.973], [4.55, 2.322, 20.012], [9.676, 0.49, 24.125], [3.31, 9.241, 23.845], [2.986, 0.489, 25.66], [3.311, 5.74, 23.843], [0.585, 2.237, 23.643], [8.242, 0.487, 25.652], [4.426, 0.49, 24.136], [9.824, 0.539, 21.965], [8.681, 7.289, 20.252], [0.628, 9.336, 21.4], [5.498, 9.17, 21.485], [4.427, 3.991, 24.134], [2.505, 6.175, 15.733], [3.22, 4.142, 19.449], [4.943, 5.38, 19.644], [0.587, 9.234, 23.643], [8.558, 2.238, 23.836], [1.839, 2.238, 25.229], [2.985, 7.489, 25.658], [0.912, 5.9, 21.532], [4.7, 1.259, 13.5], [9.348, 9.51, 16.63], [4.184, 3.73, 17.475], [1.523, 5.507, 12.401], [2.802, 4.527, 14.144], [7.456, 9.914, 15.465], [6.572, 8.329, 13.951], [8.179, 3.348, 15.881], [8.567, 7.502, 12.657], [6.886, 0.206, 21.276], [7.791, 0.122, 18.341], [10.221, 4.291, 14.997], [4.691, 6.063, 17.127], [8.918, 7.09, 15.801], [1.834, 2.778, 12.879], [0.876, 1.89, 17.903], [1.028, 8.095, 17.511], [8.406, 7.187, 18.281], [1.622, 3.931, 18.158], [2.529, 8.537, 15.332], [5.692, 10.071, 16.991], [9.572, 5.168, 12.99], [9.257, 3.935, 18.021], [7.44, 4.665, 13.813], [0.424, 1.496, 14.29], [5.269, 6.228, 14.073], [9.726, 1.526, 16.323], [0.531, 5.734, 17.246], [2.638, 2.425, 15.67], [10.198, 5.792, 19.907]]}, "structure_after_r2SCAN": {"cell_angstrom": [10.5, 10.5, 31.0], "elements": "O O Si O O O O O O O Si O O O Si Si O O Si Si O O Si Si O O Si O Si Si O Si Si Si Si Si O Si Si O Si O Si O O O O O Si O O O O O O Si O O O O O O O Si O O Si O O O O O O Hf Hf Hf O O O Hf O O O O O Hf O O O Hf Hf Hf O O O Hf O O O O O Hf O O O O O O O Hf O O O O Hf O Hf O O Hf Hf O O O Hf O O O O O Hf O Hf Hf Hf Hf O Hf O O O Hf O Hf Pm Pm O O Pm O Pm Pm O O O O Pm O O Pm O O O Pm Pm Pm O O Pm O O Pm O O", "tags": "101000101101001011110110100000111000111111111010111100001000001000010111221122212111221111121222212112122121221211111212211122222221111211122221111111111111111111111111111111", "positions_angstrom": [[8.556, 8.806, 10.212], [10.096, 2.97, 6.264], [1.3, 9.713, 11.279], [10.276, 7.886, 8.387], [8.275, 9.634, 7.744], [0.673, 5.413, 7.506], [8.304, 4.452, 10.694], [6.567, 9.819, 5.599], [1.2, 6.252, 9.907], [1.081, 0.725, 11.826], [7.968, 6.648, 6.613], [7.151, 5.593, 16.457], [10.433, 0.871, 7.808], [6.603, 4.826, 8.605], [7.97, 6.97, 16.239], [10.237, 1.318, 6.254], [4.758, 4.241, 13.328], [8.625, 2.3, 13.259], [7.962, 1.362, 12.115], [2.265, 5.687, 10.98], [8.426, 7.992, 5.757], [3.486, 1.943, 11.164], [5.96, 5.352, 13.115], [3.906, 7.888, 8.163], [4.022, 8.584, 9.595], [9.047, 0.356, 5.63], [1.273, 0.52, 8.64], [5.052, 3.951, 6.783], [8.095, 9.594, 6.131], [8.754, 8.41, 8.696], [5.678, 3.484, 10.673], [3.957, 8.266, 11.175], [4.155, 3.113, 10.264], [2.573, 0.771, 6.1], [4.541, 2.48, 7.234], [5.128, 10.182, 6.264], [3.474, 6.714, 11.315], [4.353, 2.709, 16.308], [9.05, 8.894, 11.739], [0.164, 8.728, 11.866], [6.701, 4.703, 10.297], [5.268, 8.716, 11.874], [1.687, 2.2, 11.201], [3.037, 4.33, 10.404], [6.728, 8.04, 16.018], [2.347, 10.496, 7.535], [6.402, 1.144, 12.318], [4.578, 6.407, 8.014], [9.334, 3.222, 10.214], [0.216, 3.166, 11.079], [6.254, 5.75, 11.481], [8.478, 1.885, 10.611], [7.896, 7.128, 8.182], [5.435, 1.147, 6.946], [3.135, 2.264, 6.438], [9.962, 4.317, 7.226], [8.629, 10.344, 12.307], [4.354, 2.448, 8.841], [2.32, 7.533, 7.924], [6.473, 6.124, 6.256], [8.878, 5.3, 6.503], [1.109, 0.936, 5.419], [2.698, 9.142, 11.864], [0.96, 6.769, 8.4], [9.624, 3.639, 8.673], [4.681, 8.892, 7.149], [5.628, 5.337, 7.406], [1.631, 1.812, 9.544], [3.78, 10.468, 5.34], [4.614, 10.203, 14.49], [5.746, 2.235, 15.614], [1.152, 9.777, 9.682], [6.159, 6.38, 22.866], [7.414, 2.878, 24.447], [9.226, 4.581, 19.255], [6.151, 2.816, 20.743], [8.882, 6.383, 23.052], [6.16, 2.879, 22.865], [6.122, 1.13, 24.822], [2.766, 8.65, 18.218], [6.12, 8.135, 24.821], [2.205, 1.092, 21.07], [2.339, 2.861, 19.229], [7.172, 8.458, 19.998], [0.867, 4.631, 24.814], [9.998, 8.131, 23.34], [3.872, 1.524, 17.356], [9.818, 9.857, 19.266], [7.976, 6.062, 19.942], [3.613, 1.252, 19.504], [8.733, 1.208, 19.423], [7.416, 9.877, 24.447], [10.17, 8.119, 21.208], [3.634, 2.882, 23.061], [6.162, 9.876, 22.864], [9.996, 4.631, 23.339], [0.868, 1.13, 24.814], [4.95, 8.067, 21.259], [8.884, 9.88, 23.053], [5.424, 4.656, 21.265], [7.799, 3.184, 19.655], [4.746, 8.134, 23.352], [0.854, 10.378, 14.832], [8.563, 8.129, 24.87], [3.308, 4.631, 24.874], [2.471, 5.001, 20.56], [6.12, 4.633, 24.822], [10.278, 2.648, 19.106], [8.561, 4.631, 24.866], [2.159, 9.88, 24.447], [10.339, 4.559, 21.118], [0.866, 8.131, 24.814], [4.082, 8.717, 16.739], [1.948, 10.546, 18.816], [6.049, 6.458, 20.541], [4.667, 9.995, 19.121], [1.028, 2.796, 20.764], [0.91, 6.375, 22.858], [2.747, 6.63, 18.19], [2.16, 6.379, 24.446], [7.415, 6.381, 24.447], [2.086, 8.294, 20.288], [4.856, 1.153, 21.217], [4.829, 2.95, 19.331], [9.997, 1.132, 23.341], [3.632, 9.883, 23.061], [3.308, 1.132, 24.876], [3.632, 6.382, 23.06], [0.907, 2.879, 22.859], [8.563, 1.13, 24.869], [4.748, 1.132, 23.352], [10.162, 1.183, 21.187], [9.0, 7.904, 19.478], [0.942, 9.995, 20.631], [5.893, 9.802, 20.712], [4.748, 4.633, 23.35], [2.53, 6.67, 15.183], [3.407, 4.721, 18.7], [5.112, 6.022, 18.905], [0.909, 9.876, 22.859], [8.88, 2.88, 23.053], [2.161, 2.88, 24.446], [3.306, 8.131, 24.874], [1.235, 6.5, 20.767], [4.548, 1.756, 13.34], [9.512, 10.067, 16.301], [4.457, 4.224, 16.88], [1.376, 5.534, 12.314], [2.487, 4.649, 14.112], [7.689, 10.281, 15.136], [6.533, 8.859, 13.652], [8.227, 3.591, 15.568], [8.405, 7.733, 12.615], [7.271, 0.869, 20.693], [7.829, 0.593, 17.828], [10.53, 4.241, 14.558], [4.945, 6.514, 16.319], [9.187, 6.776, 15.158], [2.003, 2.793, 12.756], [1.327, 2.303, 17.185], [1.258, 8.593, 16.949], [8.83, 7.696, 17.472], [1.882, 4.41, 17.287], [2.617, 8.982, 14.849], [5.881, 10.428, 16.556], [9.485, 5.644, 13.028], [9.449, 4.608, 17.345], [7.426, 4.801, 13.65], [0.212, 1.855, 13.863], [5.541, 6.661, 13.999], [9.872, 1.862, 16.109], [0.666, 6.264, 16.738], [3.078, 2.63, 15.255], [10.508, 6.384, 19.17]]}, "notes_on_the_results": {"known_limit": "Where our DFT code holds a lanthanide's 4f shell in the core, it uses pslibrary's PAW files with an added f projector. That projector was set by agreement with VASP, so a repeat in VASP isn't wholly independent. "}, "run_times": ["melt and quench of 2 cells with the learned potential PET-MAD, 64 runs (174 atoms): 4,081 to 6,000 s each on 4 vCPUs (AMD EPYC).", "r²SCAN relaxation in our DFT code, 128 runs (174 atoms): 169 to 997 s each on 16 vCPUs (AMD EPYC, Intel Xeon).", "HSE06 single point in our DFT code, 4 runs (174 atoms): 548 to 1,548 s each on 16 vCPUs (AMD EPYC, Intel Xeon)."]}